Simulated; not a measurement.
{"formula": "Cr3Rh4Si", "space_group": "I4/mmm", "property": "altermagnetism and spin splitting", "method": {"name": "r²SCAN", "program": "dft", "known_error": "Its classing of a given order agreed with a second analysis for all 137 antiferromagnets in our tests, so it is as sure as the calculated order and structure."}, "notes": ["The remaining notes are on the crystal's structure and ground state.", "r²SCAN can give a metal moments that are too large, or that the real one lacks, and can choose the wrong order.", "r²SCAN's large moments on Cr made several metals' volumes over 5% too large in our tests."], "structure": {"cell": {"a": 3.921, "c": 13.932}, "sites": [["Cr", "2a", 0, 0, 0], ["Cr", "4e", 0, 0, 0.2511], ["Rh", "8g", 0, 0.5, 0.1164], ["Si", "2b", 0, 0, 0.5]], "relaxed_in": "r²SCAN", "starting_structure": "a calculated one from the Alexandria database"}, "values": {"is_altermagnet": false, "largest_spin_moment_within_a_sphere_μB": 2.93}, "ground_state": {"method": "r²SCAN", "program": "dft", "energy_above_hull_meV_per_atom": 0, "magnetic_order": "antiferromagnetic"}, "notes_on_the_results": {"notes": ["In the calculated order, spins are opposed in all of the Cr2–Cr2 pairs at 2.77 Å and in none of the Cr1–Cr2 pairs at 3.50 Å. An element's sites are numbered as they come in the structure. The real crystal's pattern can be another.", "It isn't an altermagnet, since a translation takes one spin's atoms to the other's, which makes the two spins' bands the same at every k-point. None of the orders that were searched is one."]}}